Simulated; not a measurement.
{"material": "amorphous Al₂O₃", "defect": "Mg in place of Al", "method": "These results are calculated by density functional theory, in the hybrid HSE06 unless a key names another functional. The film is modelled by 6 periodic cells, with no surface, which were chosen from 8 for a low energy and a wide gap. First the learned potential PET-MAD-S 1.6 quenched them from the melt at about 60 K/ps, with springs to keep hot anions from pairing. r²SCAN then aged each by keeping whichever of over 100 local disturbances lowered it, and r²SCAN+rVV10 relaxed it to zero stress. Plain r²SCAN then relaxed its atoms once more. Each site is a random Al atom of a cell. The film only relaxes about the defect, and isn't melted or annealed with it, so an impurity that was there during growth may be bonded otherwise. Our plane-wave PAW DFT code relaxed each charge at fixed volume and spin, first in r²SCAN (500 eV) from distorted starts and from the neighbouring charges' structures, and then in HSE06 (450 eV) from the best of those, at the k-point (¼, ¼, ¼), with Γ too for the band edges. Spin–orbit coupling and zero-point motion are left out. Charged cells have Kumagai and Oba's correction, and vertical levels that of Gake et al., both in our own code, with the film's dielectric constants from perturbation theory in r²SCAN, at Γ in one to three of its cells.", "known_error": "In our tests, mostly on vacancies, H and main-group guests in oxides and nitrides, a site's thermodynamic level in HSE06 moved by 0.05 eV in VASP at the same structures (root mean square), by 0.2 in a cell four times as large, and by 0.2 with 60% more starts, which moved a mean of six sites by 0.1. Most hardly moved, and a few by 1 eV or more. Those starts moved HSE06's vertical levels by 0.4 eV, and formation energies in both HSE06 and r²SCAN by 0.2, apart from two sites in Si₃N₄. Where we compared them, HSE06's gaps of such cells lay from about 1.5 eV under measured ones (SiO₂ and AlN) to about 1 over (Nb₂O₅), so whether a level near an edge is in a real film's gap isn't settled.", "check_against_measurements": "In HSE06, eleven vertical levels in amorphous oxides were 0.9 eV from measured absorption, photoemission and detrapping energies (root mean square), which misses our bar of 0.6, though an absorption also has the attraction that these leave out. The error in a change was 1.2 eV, against 2.1 for predicting none. HSE06's thermodynamic levels in two silicate glasses failed against redox potentials in melts: under 80% of pairs were in order, and changes were worse than predicting none. A melt compensates each charge and these cells don't, and the errors follow the defect's charge, by about 1 eV for each unit.", "definitions": "A level is the Fermi level at which two relaxed charges are equal in energy, whatever barrier lies between them. A vertical level keeps the atoms of its first charge, and has no attraction between electron and hole. Each method's edges are its own highest filled and lowest empty levels of the same cell with nothing added. They can be tail states, and they and the film's own traps can lie on the miscoordinated atoms that a fast quench leaves. U is the level at which a charge gains an electron less that at which it loses one. It is given only at sites where every carrier is on or beside the defect, and the spin on the Mg changes in both steps with no bond between anions made or broken, so its mean needn't be the difference of the mean levels. A carrier counts as spread if under about half of it lies in a sphere of 15 atoms' volume. So small a cell can't hold a shallow, hydrogen-like state. A state with no unpaired electron is spin-restricted. Each method has its own state of each charge, which is the lowest that it found, except that one with a spread carrier has to be 0.7 eV lower to count, and one with a carrier trapped elsewhere 0.5 eV. Charges that weren't tried can be lower, as the film itself can trap further carriers. A bond is any contact within 0.45 Å of the covalent radii's sum that no third atom bridges at over 80°. Formation energies have the Fermi level at the method's own valence edge, and exchange atoms with hcp Mg and fcc Al. They leave out what the glass itself gained, where undoing the defect shows a gain. If the Mg held all the change, its formal valence would be the charge plus 3. An atom's spin or share is that in its Voronoi cell.", "charges_tried": ["0", "−1"], "site": "5 of 6", "place_angstrom": [1.97, 8.87, 8.66], "bonds_of_the_Al_that_was_there_in_r2scan": "O at 1.76, O at 1.77, O at 1.79, O at 1.79, O at 2.19 Å", "the_host_cells_atoms_by_number_of_bonds_in_r2scan": {"Al": {"4": 24, "5": 18, "6": 2}, "O": {"2": 4, "3": 58, "4": 4}}, "structure_before_relaxing_made_from_the_r2scan_host": {"lattice_angstrom": [[10.76, 0.053, -0.124], [0.053, 10.451, 0.085], [-0.123, 0.085, 10.452]], "positions_angstrom": {"Al1": [5.57, 2.21, 2.63], "Al2": [6.56, 7.58, 10.44], "Al3": [8.26, 2.24, 7.97], "Al4": [1.29, 0.27, 4.81], "Al5": [3.82, 8.8, 1.04], "Al6": [1.55, 2.89, 6.32], "Al7": [9.18, 9.46, 0.87], "Al8": [4.74, 8.93, 8.48], "Al9": [1.46, 7.59, 5.53], "Al10": [5.71, 5.03, 8.74], "Al11": [4.79, 2.95, 6.31], "Al12": [0.52, 2.79, 3.82], "Al13": [7.01, 4.79, 1.19], "Al14": [9.42, 7.19, 7.05], "Al15": [5.37, 8.27, 4.06], "Al16": [2.75, 3.85, 2.06], "Al17": [10.48, 10.25, 8.64], "Al18": [10.44, 5.08, 5.86], "Al19": [2.83, 6.94, 2.74], "Al20": [4.54, 10.47, 5.92], "Al21": [7.46, 10.22, 8.78], "Al22": [10.41, 4.63, 1.31], "Al23": [8.62, 9.51, 6.16], "Al24": [3.4, 6.16, 10.21], "Al25": [3.14, 4.82, 4.74], "Al26": [3.12, 3.59, 9.37], "Al27": [5.78, 2.25, 10.0], "Al28": [2.93, 1.21, 8.31], "Al29": [8.92, 5.18, 9.27], "Al30": [6.13, 7.31, 6.44], "Al31": [8.54, 0.95, 3.16], "Al32": [6.01, 5.14, 3.85], "Al33": [3.06, 6.56, 7.48], "Al34": [6.32, 10.14, 1.97], "Al35": [1.05, 0.19, 1.58], "Al36": [7.49, 4.44, 6.65], "Al37": [0.41, 7.01, 9.93], "Al38": [7.26, 1.35, 5.45], "Al39": [3.32, 0.72, 3.01], "Al40": [8.61, 3.69, 3.66], "Al41": [7.81, 7.52, 2.64], "Al42": [0.09, 2.44, 9.64], "Al43": [0.0, 8.19, 3.4], "O44": [5.49, 1.46, 5.67], "O45": [1.37, 1.04, 3.14], "O46": [6.76, 8.82, 3.2], "O47": [6.01, 1.39, 1.1], "O48": [0.59, 1.65, 5.54], "O49": [2.71, 6.13, 5.79], "O50": [1.42, 7.17, 3.69], "O51": [3.29, 5.27, 3.04], "O52": [8.05, 2.66, 6.27], "O53": [7.42, 4.56, 4.71], "O54": [8.45, 0.11, 4.7], "O55": [7.04, 1.45, 9.08], "O56": [8.14, 3.91, 8.41], "O57": [0.55, 8.76, 9.71], "O58": [2.18, 8.19, 7.05], "O59": [5.66, 6.67, 4.78], "O60": [8.12, 8.06, 0.96], "O61": [2.06, 6.72, 9.09], "O62": [5.58, 8.93, 0.88], "O63": [3.78, 5.03, 8.49], "O64": [10.69, 9.37, 1.88], "O65": [9.83, 6.63, 8.74], "O66": [9.94, 9.14, 7.24], "O67": [5.09, 0.41, 3.1], "O68": [5.96, 3.98, 10.24], "O69": [1.73, 2.61, 9.02], "O70": [7.2, 2.04, 3.66], "O71": [0.63, 9.15, 4.82], "O72": [3.06, 0.19, 4.79], "O73": [4.6, 7.49, 7.51], "O74": [3.69, 2.42, 2.53], "O75": [8.96, 9.92, 9.63], "O76": [0.31, 1.04, 0.32], "O77": [3.44, 9.02, 9.66], "O78": [9.87, 1.58, 8.32], "O79": [6.56, 5.89, 7.41], "O80": [1.49, 0.12, 8.21], "O81": [6.68, 6.2, 2.35], "O82": [2.82, 10.17, 1.64], "O83": [3.09, 4.43, 0.42], "O84": [3.17, 2.38, 6.88], "O85": [5.46, 9.03, 5.64], "O86": [3.96, 8.22, 3.06], "O87": [7.87, 7.94, 6.38], "O88": [8.11, 0.08, 1.75], "O89": [8.69, 4.37, 1.95], "O90": [10.12, 4.03, 10.1], "O91": [0.2, 6.18, 1.0], "O92": [7.58, 5.92, 10.23], "O93": [5.14, 6.53, 10.01], "O94": [4.21, 10.43, 7.67], "O95": [2.98, 7.2, 1.03], "O96": [8.94, 5.47, 6.64], "O97": [10.19, 4.22, 4.36], "O98": [4.72, 4.14, 5.0], "O99": [0.75, 4.2, 7.04], "O100": [7.59, 0.22, 7.0], "O101": [0.03, 6.78, 6.06], "O102": [9.26, 7.51, 3.5], "O103": [5.93, 3.94, 2.46], "O104": [5.82, 3.59, 7.51], "O105": [4.11, 2.1, 9.4], "O106": [0.99, 3.67, 2.22], "O107": [6.44, 8.82, 8.99], "O108": [2.01, 3.51, 4.68], "O109": [9.7, 2.19, 3.15], "Mg110": [1.97, 8.87, 8.66]}}, "gap_in_hse06_ev": 5.31, "gap_in_r2scan_ev": 4.22, "levels": [{"charges": "0/−1", "above_valence_edge_in_hse06_ev": 0.83, "below_conduction_edge_in_hse06_ev": 4.48, "above_valence_edge_in_r2scan_ev": 0.14, "notes_on_hse06": ["Here a carrier lies mainly on the film's atoms beyond the defect's first neighbours at charge 0, in a trap that the film has anyway or that the defect made."]}], "states_in_hse06": [{"charge": "0", "unpaired_electrons": 1, "carriers": "some trapped elsewhere in the film", "lowest_of_the_charges_tried_at_fermi_levels": "below 0.83 eV", "formation_energy_in_r2scan_ev": 3.55, "bonds_of_the_added_Mg": "O at 1.90, O at 1.92, O at 1.93, O at 1.94, O at 2.22 Å", "atoms_with_most_spin": [{"atom": "O96", "spin": 0.69, "from_the_added_atom_angstrom": 5.5, "bonds": "Al at 1.80, Al at 1.84, Al at 2.03 Å"}, {"atom": "O56", "spin": 0.24, "from_the_added_atom_angstrom": 6.6, "bonds": "Al at 1.75, Al at 1.78, Al at 1.95 Å"}], "other_minima": [{"uncorrected_energy_over_this_in_hse06_ev": 0.3, "unpaired_electrons": 1}, {"uncorrected_energy_over_this_in_hse06_ev": 0.67, "unpaired_electrons": 1, "carriers": "on or beside the defect"}], "unpaired_electrons_tried_in_either_method": [1], "starts": {"HSE06": 3, "r²SCAN": 9}, "largest_force_ev_per_angstrom": 0.021, "relaxed_positions_of_atoms_that_moved_over_0.15_angstrom": {"Al36": [7.34, 4.42, 6.59], "O56": [8.28, 4.07, 8.25], "O57": [0.42, 8.79, 9.81], "O58": [2.21, 8.16, 6.89], "O80": [1.41, 0.25, 8.21], "O99": [0.66, 4.08, 7.06]}}, {"charge": "−1", "unpaired_electrons": 0, "lowest_of_the_charges_tried_at_fermi_levels": "above 0.83 eV", "formation_energy_in_r2scan_ev": 3.69, "correction_included_in_hse06_ev": 0.23, "bonds_of_the_added_Mg": "O at 1.90, O at 1.92, O at 1.93, O at 1.94, O at 2.20 Å", "unpaired_electrons_tried_in_either_method": [0], "starts": {"HSE06": 1, "r²SCAN": 7}, "largest_force_ev_per_angstrom": 0.029, "relaxed_positions_of_atoms_that_moved_over_0.15_angstrom": {"O57": [0.43, 8.81, 9.83], "O58": [2.26, 8.19, 6.89], "O80": [1.4, 0.25, 8.2]}}]}